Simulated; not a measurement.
{"formula": "MnGaAlSe4", "space_group": "I-4", "property": "infrared spectrum", "method": {"name": "r²SCAN+rVV10, from the harmonic vibrations at Γ and the Born charges, with those charges from Berry phases, and with the electronic permittivity in HSE06", "program": "dft", "known_error": "In our tests of r²SCAN on 200 measured infrared and Raman lines of 41 crystals, half of the frequencies were within 1.6% and nine in ten within 7%, soft ones worst, but no intensity was compared with a measurement; none of those tests was on a magnet."}, "notes": ["In our tests HSE06's electronic permittivity was 5% below the measured one in MnO, and 7 to 25% below PBEsol+U's in four oxides.", "By symmetry, the optical modes are 3A, seen in Raman spectra alone; and 5B + 5E, seen in both Raman and infrared spectra.", "Only a few kinds of bond are examined in naming a mode's motion, so it may also stretch others.", "The magnetic order has less symmetry than the atoms, and the modes are averaged over its domains, so any splitting that it causes is left out.", "The lines are at their harmonic, transverse frequencies. Stability away from Γ wasn't calculated. Intensities are areas, averaged over directions and for a mole of the formula as it's written. A relative one has the largest as 100, and is null where symmetry forbids the line. Brackets give the direction of the field that is absorbed. Only the main shares of the kinetic energy are given.", "The remaining notes are on the crystal's structure and ground state.", "Without a U, the gap in r²SCAN+rVV10 of a compound with moments on an open d shell can be several times too narrow.", "r²SCAN+rVV10 can choose the wrong magnetic order, or give one to a crystal that really has none."], "structure": {"cell": {"a": 5.662, "c": 10.784}, "sites": [["Mn", "2a", 0, 0, 0], ["Ga", "2c", 0, 0.5, 0.25], ["Al", "2b", 0, 0, 0.5], ["Se", "8g", 0.2323, 0.2468, 0.6332]], "relaxed_in": "r²SCAN+rVV10", "starting_structure": "a calculated one from the Open Quantum Materials Database"}, "values": {"infrared_active_lines": 10, "strongest_line_cm-1": 346, "its_intensity_km_per_mol": 640, "total_intensity_km_per_mol": 1715, "highest_polar_longitudinal_frequency_cm-1": 385, "lines": [{"frequency_cm-1": 76, "symmetry": "E (⊥ c)", "relative_intensity": 0, "raman_active": true, "kinetic_energy": "Se 69%, Mn 22%"}, {"frequency_cm-1": 102, "symmetry": "B (∥ c)", "relative_intensity": 0, "raman_active": true, "kinetic_energy": "Se 49%, Mn 34%"}, {"frequency_cm-1": 114, "symmetry": "E (⊥ c)", "relative_intensity": 0, "raman_active": true, "kinetic_energy": "Se 68%, Ga 18%"}, {"frequency_cm-1": 118, "symmetry": "B (∥ c)", "relative_intensity": 7, "raman_active": true, "kinetic_energy": "Se 66%, Ga 27%"}, {"frequency_cm-1": 134, "symmetry": "A", "relative_intensity": null, "raman_active": true, "kinetic_energy": "Se 100%"}, {"frequency_cm-1": 182, "symmetry": "A", "relative_intensity": null, "raman_active": true, "kinetic_energy": "Se 100%"}, {"frequency_cm-1": 207, "symmetry": "A", "relative_intensity": null, "raman_active": true, "kinetic_energy": "Se 100%"}, {"frequency_cm-1": 217, "symmetry": "E (⊥ c)", "relative_intensity": 38, "raman_active": true, "kinetic_energy": "Mn 62%, Se 36%"}, {"frequency_cm-1": 224, "symmetry": "B (∥ c)", "relative_intensity": 37, "raman_active": true, "kinetic_energy": "Se 56%, Ga 41%", "motion": "stretches Ga–Se"}, {"frequency_cm-1": 231, "symmetry": "B (∥ c)", "relative_intensity": 2, "raman_active": true, "kinetic_energy": "Se 46%, Mn 45%"}, {"frequency_cm-1": 246, "symmetry": "E (⊥ c)", "relative_intensity": 41, "raman_active": true, "kinetic_energy": "Ga 57%, Se 43%", "motion": "stretches Ga–Se"}, {"frequency_cm-1": 346, "symmetry": "E (⊥ c)", "relative_intensity": 100, "raman_active": true, "kinetic_energy": "Al 82%, Se 17%", "motion": "stretches Al–Se"}, {"frequency_cm-1": 364, "symmetry": "B (∥ c)", "relative_intensity": 41, "raman_active": true, "kinetic_energy": "Al 83%, Se 15%", "motion": "stretches Al–Se"}]}, "ground_state": {"method": "r²SCAN+rVV10", "program": "dft", "energy_above_hull_meV_per_atom": 1, "magnetic_order": "antiferromagnetic"}, "notes_on_the_results": {"notes": ["The Born charges, as means over directions and each element's atoms, are 1.88 for Mn, 2.62 for Ga, 2.53 for Al and −1.76 for Se. A line's dipole needn't follow from the mean Born charges, since their principal values run from −2.30 to −0.97 for Se."]}, "run_times": {"this_property": ["r²SCAN+rVV10 finite-difference Γ-point phonons with their ground state (14 atoms, 60 k-points, spin-polarised): 29 min on 16 vCPUs (Intel Xeon).", "r²SCAN+rVV10 single point with Berry-phase polarisation, 43 runs (14 atoms, 75 k-points, spin-polarised): 18 to 77 s each on 16 vCPUs, summing to 29 min.", "HSE06 single point (14 atoms, 18 k-points, spin-polarised): 84 s on 16 vCPUs (Intel Xeon).", "HSE06 DFPT permittivity and Born charges with their ground state (14 atoms, 18 k-points, further k-points of its own for the field's response, spin-polarised): 22 min on 32 vCPUs (Intel Xeon).", "Together these used 28 vCPU-hours."]}}